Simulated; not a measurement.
{"formula": "C16H30Cl4N4O2U", "space_group": "P-1", "property": "relaxed structure and formation energy", "method": {"name": "r²SCAN+rVV10", "program": "dft", "known_error": "On molecular and organic crystals with hydrogen in our tests, none with a Hubbard U, it put 14 formation energies 0.1 eV per atom below their measured enthalpies, and made volumes 5% too small, on average. Its competing phases and elements may have used any of our builds. Put on one zero, their energies agreed within 0.13 meV per atom in nine of ten, but about one magnetic run in fifty ended in another state."}, "notes": ["The values with spin–orbit coupling rest on a further run, with no atom moved. All the others leave it out. With Pa to Cm we haven't tested the coupling's effect on the formation energy against measurement, and it can differ much between functionals and between programs.", "The hull is built from a list of measured and predicted phases of these elements, in the same method. Most of those were relaxed by a learned potential and then loosely by DFT, which in a few left the potential's cell as it was.", "In our tests the cohesive energies of Th to Cm missed by up to 1 eV per atom.", "The formation energy leaves out zero-point energy, which matters with so much hydrogen.", "The cohesive energy is relative to free atoms, and not to free molecules.", "An organic compound can lie far above the hull and still keep, since its bonds change only over high barriers.", "The groups are judged by their atoms' distances, and leave out bonds to metals.", "A label such as N1 counts that element's sites, in the structure's order.", "Our list of phases has no other structure of this formula, so none was compared.", "Uranium has no stable isotope, so this crystal is radioactive.", "In a crystal of molecules, the gap in r²SCAN+rVV10 was typically 35 to 45% narrower than by G₀W₀ in our tests.", "With spin–orbit coupling a gap in r²SCAN+rVV10 is usually too narrow, so it needn't be nearer the real one than the gap without."], "values": {"formation_energy_eV_per_atom": -0.419, "energy_above_hull_meV_per_atom": 153, "cohesive_energy_eV_per_atom": 4.45, "band_gap_eV": 2.52, "gap_is_direct": true, "least_direct_gap_eV": 2.52, "density_g_per_cm3": 1.99, "volume_Å3_per_atom": 10.08, "magnetic_order": "none", "formation_energy_with_spin_orbit_eV_per_atom": -0.42, "band_gap_with_spin_orbit_eV": 2.34, "least_direct_gap_with_spin_orbit_eV": 2.34, "covalent_groups_of_non_metals_per_formula_unit": {"C8H15N2": 2}, "dimensions_of_bonding": 0, "is_polar": false, "nearest_neighbours_Å": {"H–C": 1.08, "N–C": 1.33, "U–O": 1.78, "H–Cl": 2.52}, "neighbours": {"N1 and N2": "3 C at 1.33 to 1.47 Å", "H1, H2, H3, H4, H5, H6, H7, H8, H9, H10, H11, H12, H13, H14 and H15": "1 C at 1.08 to 1.10 Å", "U": "2 O at 1.78 Å (180° apart) and 4 Cl (2 at 2.66 and 2 at 2.67 Å) [UO₂Cl₄ octahedron, uneven bonds]", "C1": "2 H at 1.09 Å (109° apart), 1 N at 1.47 Å and 1 C at 1.52 Å (N–C–C 111°)", "C2 and C3": "1 H at 1.08 Å, 1 C at 1.36 Å and 1 N at 1.37 to 1.38 Å (C–C–N 107°)", "C4": "1 H at 1.08 Å and 2 N at 1.33 Å (N–C–N 108°)", "C5": "3 H at 1.09 Å and 1 C at 1.53 Å", "C6": "3 H at 1.09 Å and 1 N at 1.46 Å", "C7 and C8": "2 H at 1.09 to 1.10 Å (106 to 107° apart) and 2 C at 1.52 to 1.53 Å (C–C–C 112 to 114°)", "O": "1 U at 1.78 Å", "Cl1 and Cl2": "1 H at 2.52 to 2.62 Å (bonded to another atom) and 1 U at 2.66 to 2.67 Å"}, "lowest_mixture_of_other_formulas": [{"formula": "NH4Cl", "space_group": "P-43m", "share_of_atoms": 0.421, "formation_energy_eV_per_atom": -0.706, "structure_is_from": "the Materials Project"}, {"formula": "CH4", "space_group": "I-43m", "share_of_atoms": 0.307, "formation_energy_eV_per_atom": -0.258, "structure_is_from": "the Materials Project"}, {"formula": "C", "share_of_atoms": 0.219}, {"formula": "UO2", "space_group": "Cmce", "share_of_atoms": 0.053, "formation_energy_eV_per_atom": -3.712, "structure_is_from": "our own calculations"}], "energy_above_that_mixture_meV_per_atom": 153}, "structure": {"cell": {"a": 8.848, "b": 8.781, "c": 8.891, "alpha": 75.56, "beta": 68.03, "gamma": 64.43}, "sites": [["N", "2i", 0.224, 0.291, 0.2103], ["N", "2i", 0.2583, 0.078, 0.3964], ["H", "2i", 0.1477, 0.3508, 0.003], ["H", "2i", 0.158, 0.5301, 0.7511], ["H", "2i", 0.145, 0.5234, 0.0758], ["H", "2i", 0.1674, 0.9069, 0.5781], ["H", "2i", 0.1927, 0.4799, 0.3441], ["H", "2i", 0.2351, 0.2038, 0.5855], ["H", "2i", 0.2665, 0.0459, 0.1609], ["H", "2i", 0.3169, 0.5622, 0.5691], ["H", "2i", 0.3203, 0.8226, 0.3925], ["H", "2i", 0.3394, 0.3537, 0.6613], ["H", "2i", 0.3547, 0.6198, 0.8163], ["H", "2i", 0.3931, 0.8689, 0.5325], ["H", "2i", 0.4688, 0.2348, 0.9051], ["H", "2i", 0.481, 0.3779, 1.0024], ["H", "2i", 0.4581, 0.5377, 0.292], ["U", "1a", 0, 0, 0], ["C", "2i", 0.2193, 0.3907, 0.052], ["C", "2i", 0.2156, 0.3489, 0.3446], ["C", "2i", 0.2367, 0.215, 0.4617], ["C", "2i", 0.2514, 0.1263, 0.2438], ["C", "2i", 0.2988, 0.4838, 0.6859], ["C", "2i", 0.2869, 0.9075, 0.4802], ["C", "2i", 0.4049, 0.4908, 0.7836], ["C", "2i", 0.4045, 0.3654, 0.9373], ["O", "2i", 0.0469, 0.826, 0.8987], ["Cl", "2i", 0.1259, 0.7886, 0.2353], ["Cl", "2i", 0.32, 0.0073, 0.8404]], "relaxed_in": "r²SCAN+rVV10", "before_relaxation": {"source": "a measured one from the Crystallography Open Database", "space_group": "P-1", "cell": {"a": 8.905, "b": 8.966, "c": 9.062, "alpha": 73.85, "beta": 68.9, "gamma": 64.91}, "sites": [["N", "2i", 0.2325, 0.2913, 0.2035], ["N", "2i", 0.2595, 0.0817, 0.3922], ["H", "2i", 0.1564, 0.3626, 0.0007], ["H", "2i", 0.1612, 0.5278, 0.7524], ["H", "2i", 0.1638, 0.512, 0.0585], ["H", "2i", 0.1827, 0.9147, 0.5716], ["H", "2i", 0.2106, 0.4545, 0.3415], ["H", "2i", 0.2417, 0.213, 0.5562], ["H", "2i", 0.264, 0.0623, 0.1725], ["H", "2i", 0.2955, 0.5591, 0.5845], ["H", "2i", 0.2959, 0.8406, 0.4079], ["H", "2i", 0.3145, 0.373, 0.6719], ["H", "2i", 0.3562, 0.6053, 0.7997], ["H", "2i", 0.3872, 0.8691, 0.5154], ["H", "2i", 0.4533, 0.2536, 0.9051], ["H", "2i", 0.4735, 0.3814, 0.9828], ["H", "2i", 0.4842, 0.5345, 0.2967], ["U", "1a", 0, 0, 0], ["C", "2i", 0.2242, 0.3929, 0.0455], ["C", "2i", 0.225, 0.3452, 0.3346], ["C", "2i", 0.2419, 0.2137, 0.4511], ["C", "2i", 0.2541, 0.1305, 0.2417], ["C", "2i", 0.2818, 0.4875, 0.6884], ["C", "2i", 0.2833, 0.9125, 0.479], ["C", "2i", 0.3967, 0.4913, 0.7751], ["C", "2i", 0.4002, 0.3685, 0.9307], ["O", "2i", 0.0432, 0.8335, 0.9047], ["Cl", "2i", 0.1248, 0.788, 0.2357], ["Cl", "2i", 0.3136, 0.0107, 0.8454]]}}, "measured": ["Measured at 180 K: a = 8.905 Å, b = 8.966 Å, c = 9.062 Å, α = 73.85°, β = 68.90° and γ = 64.91° (Qu et al., Crystal Growth & Design, 2014; COD 4512382). The relaxed volume is 4.9% smaller. In the measured cell, the relaxed fractional coordinates put every atom but H within 0.14 Å of its measured place, and every H within 0.25 Å. A measured place of H is often rough, above all where it was found with X-rays, which hardly see H and put it too near the atom that it is bonded to."], "notes_on_the_results": {"notes": ["DFT reaches this structure both by itself and after a learned potential has taken the relaxation's first steps. No distortion of lower symmetry was looked for, except any that an order of spins or orbitals brings, so the crystal may be unstable against one.", "The strongest bonds, judged by their lengths, form separate C₈H₁₅N₂ and UO₂Cl₄ groups, and the shortest contact between those is H–H at 2.23 Å. That joins two of one kind of part, and not parts of different kinds. Between atoms other than H it is C–O at 3.17 Å.", "The formation energy is relative to N₂ molecules, H₂ molecules, α-U, graphite, O₂ molecules and Cl₂ molecules.", "No moments survive from a start with parallel spins.", "The band gap is direct, at the zone-boundary point k = (0.5, 0.5, 0.5). The conduction bands are as low at the zone-boundary point k = (0, 0.5, 0.5), to within 0.01 eV. Here k is in the reciprocal axes of the conventional cell."]}, "run_times": {"relaxation_and_ground_state": ["The learned potential PET-OMat, first guess at the structure, which DFT may not use (57 atoms): 30 s on 4 vCPUs (AMD EPYC).", "r²SCAN+rVV10 single point, 3 runs (57 atoms): from 10 s (18 k-points) to 17 s (3×3×3 k-mesh, spin-polarised) on 16 vCPUs (AMD EPYC), summing to 44 s.", "r²SCAN+rVV10 relaxation, 5 runs (57 atoms): from 56 s (3×3×3 k-mesh, 2 steps) to 8.8 min (3×3×3 k-mesh, 30 steps) on 16 vCPUs (AMD EPYC), summing to 16 min.", "r²SCAN+rVV10 single point with band energies, 2 runs (57 atoms, 3×3×3 k-mesh): 19 s (bands at 38 k-points) and 34 s (bands at 108 k-points) on 16 vCPUs (AMD EPYC).", "r²SCAN+rVV10+SOC single point with band energies, 2 runs (57 atoms, 18 k-points): 27 s (with a search for the band edges over many further k-points) and 30 s (bands at 13 k-points) on 16 vCPUs (AMD EPYC).", "Together these used 4.9 vCPU-hours."]}}